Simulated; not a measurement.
{"formula": "KAgTcCl6", "space_group": "P-31c", "property": "magnetic ordering temperature, exchange couplings and magnons", "method": {"name": "r²SCAN+rVV10 fit to collinear orders' energies, with a classical Monte Carlo", "program": "The DFT code and UppASD 6.0.2", "known_error": "On insulators in our tests, it came within a quarter of the measured ordering temperature for 8 of 17, and was mostly too high."}, "notes": ["These values belong to the calculated collinear order, which may well not be the real one, and another order would have others.", "The couplings are from the energies of collinear orders, with the relaxed crystal held. 9 runs were made, in cells of up to 36 atoms. The k-meshes have 12 to 32 points.", "The model leaves out anisotropy, which can hold a collinear order against a small gain.", "The Curie–Weiss temperature is much rougher than an ordering temperature, and can have the wrong sign where couplings compete.", "A coupling's neighbours are the number of such pairs that an atom of its first site has, on average.", "With the same couplings, quantum spins S would have mean-field and Curie–Weiss temperatures (S + 1)/S times as large as these classical ones.", "The remaining notes are on the crystal's structure and ground state.", "Without a U, the gap in r²SCAN+rVV10 of a compound with moments on an open d shell can be several times too narrow.", "r²SCAN+rVV10 can choose the wrong magnetic order, or give one to a crystal that really has none."], "caution": "Some of these results are doubtful; see the notes after them.", "values": {"neel_temperature_K": null, "mean_field_temperature_K": null, "curie_weiss_temperature_K": -37, "model_keeps_the_order": false, "magnon_bandwidth_meV": null, "mean_spins_with_what_they_induce_μB": {"Tc": 3.0}, "chief_couplings": [{"pair": "Tc–Tc", "distance_Å": 6.77, "neighbours": 6, "spins": "67% opposed", "J_meV": -1.42}, {"pair": "Tc–Tc", "distance_Å": 7.35, "neighbours": 6, "spins": "67% opposed", "J_meV": -0.18}]}, "structure": {"cell": {"a": 6.772, "c": 12.437}, "sites": [["K", "2b", 0, 0, 0], ["Ag", "2c", "1/3", "2/3", 0.25], ["Tc", "2d", "2/3", "1/3", 0.25], ["Cl", "12i", 0.041, 0.3911, 0.6397]], "relaxed_in": "r²SCAN+rVV10", "starting_structure": "a calculated one from the Alexandria database"}, "ground_state": {"method": "r²SCAN+rVV10", "program": "dft", "energy_above_hull_meV_per_atom": 50, "magnetic_order": "antiferromagnetic"}, "notes_on_the_results": {"notes": ["They are fitted to E = −Σ J e·e over pairs of unit vectors, so a positive J favours parallel spins. There are 2 couplings, out to 7.3 Å, which take in those of longer bonds. The fit misses the energies by 0.03 meV per spin, where those energies span 6.4 meV per spin.", "All of one atom's couplings add up to: Tc +3.20 meV. In such a sum each counts as positive where it favours this order. In the model, parallel spins lie 6.4 meV per spin above this order, with the structure held.", "Cooled in UppASD, the model ends in a spiral or canted state, 0.52 meV per spin below this order. That gain is 24.7% of the cooled state's energy. In that state the Tc–Tc pairs at 6.77 Å that are parallel in this order have a mean cosine of −0.50, and the Tc–Tc pairs at 6.77 Å that are opposed in this order have a mean cosine of −0.50.", "In a classical Monte Carlo (UppASD) the cooled state orders at 6.4 K, against 16 K in mean field. Since that state isn't the collinear order that was calculated, neither of its temperatures is given as a value. In two directions or three the order has next to no stiffness against a slow twist, since its couplings are weak there, or cancel. The Monte Carlo's figure then rests on what little holds the order together, and on the shape of the sample that was simulated, so it isn't given as a value. Whether and where the real crystal orders would also depend on quantum fluctuations and on the anisotropy, which is left out."]}, "run_times": {"this_property": ["r²SCAN+rVV10 single point, 7 runs (36 atoms, spin-polarised): from 9 s to 36 s (both of those: 12 k-points) on 16 vCPUs, summing to 2.7 min.", "r²SCAN+rVV10 single point, 2 runs (18 atoms, 32 k-points, spin-polarised): 21 to 28 s each on 4 vCPUs (Intel Xeon).", "UppASD, classical Heisenberg Monte Carlo temperature scan with the model's ground state (4 spins and 24 couplings per cell, supercells of some thousands of spins): 43 s on 16 vCPUs (Intel Xeon).", "Together these used 58 vCPU-minutes."]}}